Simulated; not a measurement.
{"formula": "YVB4", "space_group": "Pbam", "property": "phonon-limited electrical resistivity", "method": {"name": "Harmonic phonons and their coupling to the electrons by linear response in PBEsol, without spin–orbit coupling, and then the Boltzmann equation, whose result our own script scales to the converged plasma energy", "program": "dft", "known_error": "In our tests on 16 compounds, which were without spin–orbit coupling, it gave 0.45 to 1.6 times the measured resistivities, and typically 0.75 times."}, "notes": ["The mesh of phonons stands for a supercell 12 Å wide. The electrons' smearing of 0.4 eV, with which the phonons were calculated, can hide a weak charge-density wave. For the sums over the Fermi surface, the phonons and their coupling were interpolated onto a much denser mesh.", "The resistivity that is given without an axis is the inverse of the conductivity's mean over directions, the mean free path is a mean too, and the plasma energy a root mean square.", "In our tests on 19 superconductors, which were without spin–orbit coupling, λ in PBEsol missed the value inferred from experiment by a factor of 1.4 on average.", "It's in PBEsol since the DFT code's linear response in r²SCAN, as we've set it up, could have outlasted the time that we give a run."], "caution": "Some of these results are doubtful; see the notes after them.", "structure": {"cell": {"a": 6.005, "b": 11.621, "c": 3.439}, "sites": [["Y", "4g", 0.1239, 0.1515, 0], ["V", "4g", 0.1266, 0.4173, 0], ["B", "4h", 0.0233, 0.6918, 0.5], ["B", "4h", 0.1144, 0.5473, 0.5], ["B", "4h", 0.1364, 0.9675, 0.5], ["B", "4h", 0.2146, 0.8147, 0.5]], "relaxed_in": "r²SCAN", "starting_structure": "a calculated one from the Materials Project"}, "values": {"resistivity_300K_microohm_cm": 40, "resistivity_by_axis_300K_microohm_cm": {"a": 62, "b": 46, "c": 28}, "resistivity_rise_300K_percent_per_K": 0.5, "resistivity_77K_microohm_cm": 2.1, "resistivity_of_8nm_wire_along_best_of_three_axes_300K_microohm_cm": 58, "current_weighted_mean_free_path_300K_nm": 12, "drude_lifetime_300K_fs": 39, "electronic_thermal_conductivity_by_wiedemann_franz_300K_W_per_m_K": 18, "plasma_energy_eV": 1.8, "plasma_energy_by_axis_eV": {"a": 1.4, "b": 1.6, "c": 2.2}, "root_mean_square_fermi_speed_1e6_m_per_s": 0.27, "states_of_both_spins_at_fermi_level_per_eV_per_atom": 0.16, "electron_phonon_coupling_lambda": 0.13, "transport_electron_phonon_coupling": 0.14, "phonon_energy_below_which_half_of_the_transport_coupling_lies_meV": 44, "phonon_energy_below_which_half_of_the_resistivity_at_77K_lies_meV": 25}, "ground_state": {"method": "r²SCAN", "program": "dft", "energy_above_hull_meV_per_atom": 0, "magnetic_order": "none"}, "notes_on_the_results": {"notes": ["The values aren't for the structure given, but for the one to which it relaxes again in PBEsol, where its volume is 2.1% smaller.", "The density of states is averaged over much less than 0.1 eV, and a mean over that range differs from it.", "In μΩ cm, the resistivity is 1207 times the transport coupling, λ_tr, over the square of the plasma energy in eV, times 0.74 for how fully 300 K excites the phonons, and times 1.03 for the rest: the current favours the states that scatter least, and the bands change within kT of the Fermi level. The rise with temperature and the value at 77 K are by Ziman's formula, which at 77 K lay 10 to 80% above the full Boltzmann equation in our tests.", "The wire is a square one along c, the best of three directions at right angles, whose walls scatter every electron diffusely. Wires in other directions may differ: in our two tests on cubic metals, they gave up to 7% more in NiAl, and about twice as much in ReO₃.", "The mean free path isn't scaled to the converged plasma energy, and its convergence with the mesh for the Fermi surface wasn't checked. With an eighth of the points on the mesh for the Fermi surface, the resistivity comes out within 1%, and the wire's differs by 1%. The density of states on the mesh for the Fermi surface is 8% below the converged one, so λ is probably about as much too low. The figure that is given for the states at the Fermi level is the converged one, and not the mesh's. The phonons' own mesh wasn't refined. At q = (0, 0, 0.5), q = (0, 0.5, 0), q = (0, 0.5, 0.5), q = (0.5, 0, 0), q = (0.5, 0.5, 0) and q = (0.5, 0.5, 0.5) in the reciprocal axes of the cell that is given, where a distortion would double the primitive cell, the phonons are merely interpolated, so an instability there could be missed."]}, "run_times": {"this_property": ["PBEsol single point (24 atoms, 48 k-points): 16 s on 4 vCPUs (Intel Xeon).", "PBEsol single point (24 atoms, 360 k-points): 12 s on 16 vCPUs (Intel Xeon).", "PBEsol relaxation (24 atoms, 160 k-points, 7 steps): 12 s on 16 vCPUs (AMD EPYC).", "PBEsol DFPT electron–phonon coupling with its ground state, Boltzmann resistivity and Eliashberg equations (24 atoms, 162 k-points, 6-point q-mesh, 3,072-point fine k- and q-mesh): 55 min on 60 vCPUs (AMD EPYC).", "Together these used 55 vCPU-hours."]}}